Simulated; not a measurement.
{"formula": "La2Ir3AgSb4", "space_group": "P-4m2", "property": "orbital make-up of the electronic states", "method": {"name": "r²SCAN, with Löwdin's projections of the states", "program": "our DFT code", "known_error": "In our tests on 61 crystals, our DFT code and VASP agreed within 0.05 eV on a centre and 1 point on a share nine times in ten, but another choice of orbitals often changes a share by 10 to 60% of itself, and typically moves a centre by 0.1 eV, or by 0.3 for an early metal's d and 0.7 for a metal's p."}, "notes": ["Our DFT code projects the states on free atoms' orbitals, made orthogonal by Löwdin's method, and our own script averages over energy, so counts and shares are approximate.", "A shell's centre is the mean energy of the middle 80% of its filled states, over all its element's atoms, and its marks are the means around their 10% and 90% points. Its count includes its share of the bonds, so a formally empty shell has one too.", "Energies are from the Fermi level, and states are counted down to −12 eV, or −17 for La 5d, Sb 5s and Sb 5p. A shell may have gaps between its marks, so its centre is a mean and needn't be a level. Weight in a distant band can pull a mark far out, and the centre too.", "Densities of states are of both spins, and are converged to about 5%, except beside narrow peaks and in dips. Those at the Fermi level are averaged over about 0.1 eV, so beside a steep edge they take in its tail.", "The rest of the states lies in shells that aren't named, such as most elements' outer s, or in no orbital, as between the atoms. Most metals' empty p shells aren't projected on, so their neighbours' counts and shares take in part of that weight.", "The d shell of La is wide enough to take in part of the neighbours' states, so its weight in the filled states and at the Fermi level can be too high.", "The f shell of La is empty in the free atom, so its count is mixed in from other states, and its weight in the filled states and at the Fermi level depends much on the projection.", "These states are calculated without spin–orbit coupling, which would split Ir 5d and Sb 5p."], "structure": {"cell": {"a": 4.636, "c": 10.494}, "sites": [["La", "2g", 0, 0.5, 0.2497], ["Ir", "1a", 0, 0, 0], ["Ir", "2g", 0, 0.5, 0.6158], ["Ag", "1b", 0.5, 0.5, 0], ["Sb", "1c", 0.5, 0.5, 0.5], ["Sb", "1d", 0, 0, 0.5], ["Sb", "2g", 0, 0.5, 0.8634]], "relaxed_in": "r²SCAN", "starting_structure": "a calculated one from the Alexandria database"}, "values": {"filled_shells": {"La 5d": {"electrons_per_atom": 2.2, "centre_eV": -2.55, "lower_mark_eV": null, "upper_mark_eV": -0.4}, "La 4f": {"electrons_per_atom": 0.2, "centre_eV": -1.62, "lower_mark_eV": -5.0, "upper_mark_eV": -0.2}, "Ir 5d": {"electrons_per_atom": 8.2, "centre_eV": -2.8, "lower_mark_eV": -5.1, "upper_mark_eV": -1.0}, "Ag 4d": {"electrons_per_atom": 9.8, "centre_eV": -5.58, "lower_mark_eV": -6.2, "upper_mark_eV": -4.0}, "Sb 5s": {"electrons_per_atom": 1.5, "centre_eV": -10.32, "lower_mark_eV": -11.7, "upper_mark_eV": -5.3}, "Sb 5p": {"electrons_per_atom": 3.4, "centre_eV": -4.04, "lower_mark_eV": -6.4, "upper_mark_eV": -1.0}}, "states_at_the_fermi_level_per_eV_per_atom": 0.43, "mean_states_per_eV_per_atom_in_ranges_from_the_fermi_level": {"−1.5 to 0 eV": 0.64, "−0.3 to 0 eV": 0.55, "0 to 0.3 eV": 0.39, "0 to 1.5 eV": 0.34}, "shares_at_the_fermi_level_percent": {"Ir 5d": 33, "Sb 5p": 24, "La 5d": 23, "La 4f": 5, "Sb 5s": 4, "Ag 4d": 2, "the rest": 10}, "states_at_the_fermi_level_per_eV_per_atom_of_its_element": {"La 5d": 0.49, "La 4f": 0.11, "Ir 5d": 0.47, "Ag 4d": 0.07, "Sb 5s": 0.046, "Sb 5p": 0.26}}, "ground_state": {"method": "r²SCAN", "program": "our DFT code", "energy_above_hull_meV_per_atom": 58, "magnetic_order": "none"}, "notes_on_the_results": {"notes": ["Part of La 5d lies far down, among the s bands, which pull its lower mark down to −8.0 eV, so that isn't given as a value.", "Within 1.5 eV of the Fermi level the density of states, per eV and atom and averaged over about 0.1 eV, is highest (0.86) at −1.00 eV. Within 1.5 eV of the Fermi level it is lowest (0.27) at +0.90 eV."]}, "run_times": {"this_property": ["Our DFT code, r²SCAN single point with density of states (10 atoms, 256 k-points, 1,372-point k-mesh for the density of states): 36 s on 16 vCPUs (AMD EPYC)."]}}